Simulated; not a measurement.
{"material": "NbO on InAs(001)", "family": "metallic compounds on III–V and II–VI semiconductors", "design": {"semiconductor": "InAs", "face": "(001)", "contact": "NbO"}, "name": "NbO on InAs(001)", "semiconductor": "InAs", "semiconductor_face": "(001)", "contact": "NbO", "contact_structure": "relaxed from COD 1010410", "contact_space_group": "Pm-3m", "spin": "none, so any magnetic order is left out", "terminating_element": null, "segregated_element": null, "method": "Periodic cells of alternating semiconductor and contact, each with two interfaces and its own orientation of the contact, which takes the strain. The learned potential PET-MAD chose each cell's endings and arrangement. Our DFT code then relaxed all but the semiconductor's middle in r²SCAN (PAW, 480 eV). A barrier joins r²SCAN's Fermi level to the bulk's HSE06 band edges through the electrostatic potential in that middle, with spin–orbit coupling in the valence edge. It and the interface energy are means of the cell's two interfaces. The interface energy is against the bulk semiconductor and the strained contact, whose strain energy is the learned potential's, at the chemical potentials given, which are in the middle of any range that is left free, and against the pure element for any added atoms. That with no reservoir has each cell at the potentials that favour it least, of those that the two crystals allow. A relaxation has settled once its forces are under 0.12 eV/Å and the next step promises under 0.03 eV, or once they are under 0.35 eV/Å and two steps have gained under 0.03 eV.", "check_against_measurements": {"summary": "This method failed its comparison with measurements on such contacts. Against 47 published barriers of cleanly laid contacts on III–V crystals, nearly all pure metals and two on an antimony-covered face, it was 0.30 eV off (root mean square), and 0.19 eV too low on average. The difference between two contacts on one crystal was 0.22 eV off, which is worse than the 0.17 eV of predicting none, though the difference between two semiconductors under one metal did beat that. These compounds, the ordered alloys and interface energies are unchecked. So these values are this method's, and aren't known to be a real contact's.", "properties": {}}, "notes": ["arsenic's chemical potential is against its layers as r²SCAN relaxed them, which lie much further apart than in grey arsenic", "every interface is clean and at 0 K; the search lets the outer 3 to 4 Å of each crystal mix, which for a reactive metal can take up most or all of the contact, as that may be only 11 Å thick", "the search is short and can miss the lowest arrangement, and the barriers have no image lowering or band bending", "the k-mesh is shifted to leave out the zone's centre, so states at a band's very edge aren't sampled; a negative barrier means that the Fermi level lies in the band, and its size is rough", "VASP supplied the band edges' small steps from the k-mesh to the true extrema, and the spin–orbit shift"], "caution": "Some of these results are doubtful; see the notes after them.", "electron_barrier_eV": -0.37, "hole_barrier_eV": 0.62, "hse06_band_gap_eV": 0.25, "interface_energy_J_per_m2": 0.13, "interface_energy_with_no_reservoir_J_per_m2": 1.59, "values_are": "means over the cells", "cells_without_a_result": 0, "barrier_standard_error_eV": 0.24, "barrier_standard_error_is": "from these cells' scatter", "chemical_potentials_against_the_elements_eV": {"In": -0.39, "As": -0.39, "Nb": -2.22, "O": -2.22}, "cells": [{"contact_face": "(100)", "contact_strains_percent": [2.4, 2.4], "area_angstrom2": 37.3, "formula": "As16In17Nb19O22", "electron_barrier_eV": -0.6, "hole_barrier_eV": 0.85, "interface_energy_J_per_m2": 0.08, "rough_electron_barriers_at_the_semiconductors_upper_and_lower_faces_from_the_field_in_its_middle_eV": [-0.96, -0.25], "k_mesh": [4, 4, 1], "largest_force_eV_per_angstrom": 0.116, "relaxation_settled": true, "thickest_mixed_layer_angstrom": 0.0, "contact_atoms": 41, "contact_atoms_over_3.6_angstrom_from_the_semiconductors": 30, "structure_from_the_learned_potential": {"lattice_angstrom": [[4.319, 4.319, 0.0], [-4.319, 4.319, 0.0], [2.071, -2.179, 39.848]], "species": ["O", "O", "Nb", "Nb", "Nb", "Nb", "O", "O", "O", "O", "Nb", "In", "In", "As", "As", "In", "In", "As", "As", "In", "In", "As", "As", "In", "In", "As", "As", "In", "In", "As", "As", "In", "In", "As", "As", "In", "In", "As", "As", "In", "In", "As", "As", "In", "O", "O", "O", "O", "Nb", "Nb", "Nb", "Nb", "Nb", "Nb", "O", "O", "O", "O", "O", "O", "Nb", "Nb", "Nb", "Nb", "Nb", "Nb", "O", "O", "O", "O", "O", "O", "Nb", "Nb"], "cartesian_positions_angstrom": [[0.131, 6.502, -15.131], [0.136, 2.186, -15.127], [-2.014, 2.028, -15.093], [2.29, 2.34, -15.031], [-0.016, 0.022, -15.03], [0.284, 4.346, -15.033], [0.269, 4.389, -13.137], [-2.04, 2.127, -13.122], [-4.282, 4.281, -13.089], [2.252, 2.31, -13.074], [2.272, 4.387, -13.058], [1.031, 7.127, -11.574], [-1.534, 6.31, -10.987], [2.188, 4.453, -10.119], [-2.141, 4.201, -9.731], [0.174, 4.26, -8.408], [4.219, 4.362, -8.383], [0.005, 2.161, -6.842], [-0.003, 6.464, -6.912], [-2.16, 2.16, -5.344], [2.16, 2.16, -5.344], [-2.16, 4.319, -3.818], [2.16, 4.319, -3.818], [4.319, 4.319, -2.29], [0.0, 4.319, -2.29], [0.0, 2.16, -0.764], [0.0, 6.478, -0.764], [-2.16, 2.16, 0.764], [2.16, 2.16, 0.764], [-2.16, 4.319, 2.29], [2.16, 4.319, 2.29], [4.319, 4.319, 3.818], [0.0, 4.319, 3.818], [0.0, 2.16, 5.344], [0.0, 6.478, 5.344], [2.157, 6.483, 6.863], [-2.158, 6.482, 6.842], [-2.164, 4.341, 8.4], [2.156, 4.304, 8.399], [-0.004, 4.31, 9.911], [-0.007, 0.017, 9.915], [-0.312, 2.166, 11.507], [0.335, 6.482, 11.46], [-2.145, 6.465, 11.93], [-2.126, 6.48, 14.194], [0.036, 8.649, 14.259], [0.032, 4.317, 14.261], [2.191, 6.481, 14.274], [-0.067, 2.172, 14.322], [0.121, 6.487, 14.296], [2.318, 2.165, 16.247], [0.037, 8.534, 16.265], [0.034, 4.431, 16.27], [-2.219, 2.163, 16.313], [2.196, 4.318, 16.384], [-2.124, 4.331, 16.388], [0.032, 4.325, 18.437], [0.032, 0.008, 18.432], [-2.126, 6.485, 18.406], [2.192, 6.484, 18.447], [0.023, 6.486, 18.345], [0.046, 2.166, 18.545], [0.045, 4.186, 20.54], [0.042, 8.778, 20.534], [-2.252, 6.481, 20.53], [-1.976, 2.163, 20.543], [-2.117, 4.323, 20.536], [2.199, 4.323, 20.534], [0.044, 4.313, 22.637], [0.039, 0.004, 22.612], [-2.117, 6.482, 22.604], [2.212, 6.473, 22.626], [0.047, 6.471, 22.768], [0.048, 2.169, 22.569]]}, "structure_relaxed_in_r2scan": {"lattice_angstrom": [[4.319, 4.319, 0.0], [-4.319, 4.319, 0.0], [2.003, -2.123, 39.749]], "species": ["O", "O", "Nb", "Nb", "Nb", "Nb", "O", "O", "O", "O", "Nb", "In", "In", "As", "As", "In", "In", "As", "As", "In", "In", "As", "As", "In", "In", "As", "As", "In", "In", "As", "As", "In", "In", "As", "As", "In", "In", "As", "As", "In", "In", "As", "As", "In", "O", "O", "O", "O", "Nb", "Nb", "Nb", "Nb", "Nb", "Nb", "O", "O", "O", "O", "O", "O", "Nb", "Nb", "Nb", "Nb", "Nb", "Nb", "O", "O", "O", "O", "O", "O", "Nb", "Nb"], "cartesian_positions_angstrom": [[0.177, 6.445, -15.069], [0.173, 2.116, -15.078], [-1.966, 2.027, -15.041], [2.333, 2.196, -14.981], [0.09, -0.037, -14.988], [0.242, 4.282, -14.99], [0.332, 4.314, -13.113], [-2.005, 2.059, -13.067], [-4.254, 4.205, -13.048], [2.281, 2.241, -13.05], [2.337, 4.332, -13.013], [1.048, 7.003, -11.499], [-1.531, 6.298, -10.924], [2.159, 4.457, -10.108], [-2.145, 4.174, -9.71], [0.146, 4.284, -8.392], [4.225, 4.381, -8.399], [0.006, 2.169, -6.828], [-0.008, 6.487, -6.883], [-2.16, 2.16, -5.344], [2.16, 2.16, -5.344], [-2.16, 4.319, -3.818], [2.16, 4.319, -3.818], [4.319, 4.319, -2.29], [0.0, 4.319, -2.29], [0.0, 2.16, -0.764], [0.0, 6.478, -0.764], [-2.16, 2.16, 0.764], [2.16, 2.16, 0.764], [-2.16, 4.319, 2.29], [2.16, 4.319, 2.29], [4.319, 4.319, 3.818], [0.0, 4.319, 3.818], [0.0, 2.16, 5.344], [0.0, 6.478, 5.344], [2.16, 6.479, 6.864], [-2.16, 6.479, 6.848], [-2.155, 4.332, 8.384], [2.164, 4.306, 8.384], [0.005, 4.322, 9.907], [0.005, -0.002, 9.907], [-0.312, 2.16, 11.468], [0.315, 6.48, 11.48], [-2.158, 6.479, 11.937], [-2.159, 6.477, 14.186], [0.003, 8.642, 14.26], [0.001, 4.315, 14.261], [2.163, 6.478, 14.285], [-0.087, 2.162, 14.318], [0.09, 6.478, 14.334], [2.154, 2.159, 16.234], [0.003, 8.643, 16.254], [0.003, 4.308, 16.258], [-2.146, 2.16, 16.303], [2.164, 4.31, 16.373], [-2.155, 4.326, 16.373], [0.006, 4.325, 18.407], [0.008, -0.002, 18.408], [-2.146, 6.477, 18.387], [2.166, 6.476, 18.419], [-0.004, 6.483, 18.438], [0.021, 2.157, 18.428], [0.009, 4.301, 20.492], [0.01, 8.646, 20.497], [-2.161, 6.477, 20.502], [-2.143, 2.157, 20.508], [-2.148, 4.318, 20.514], [2.169, 4.317, 20.515], [0.012, 4.319, 22.586], [0.006, 0.006, 22.575], [-2.148, 6.48, 22.57], [2.185, 6.468, 22.586], [0.024, 6.467, 22.669], [0.02, 2.179, 22.62]]}}, {"contact_face": "(100)", "contact_strains_percent": [2.4, 2.4], "area_angstrom2": 93.3, "formula": "As40In42Nb48O55", "electron_barrier_eV": -0.13, "hole_barrier_eV": 0.38, "interface_energy_J_per_m2": 0.18, "rough_electron_barriers_at_the_semiconductors_upper_and_lower_faces_from_the_field_in_its_middle_eV": [-0.26, -0.01], "k_mesh": [4, 4, 1], "largest_force_eV_per_angstrom": 0.093, "relaxation_settled": true, "thickest_mixed_layer_angstrom": 0.0, "contact_atoms": 103, "contact_atoms_over_3.6_angstrom_from_the_semiconductors": 76, "structure_from_the_learned_potential": {"lattice_angstrom": [[4.319, 8.638, 0.0], [-8.638, 4.319, 0.0], [0.28, 1.194, 39.723]], "species": ["O", "O", "O", "O", "O", "Nb", "Nb", "Nb", "Nb", "Nb", "Nb", "Nb", "Nb", "Nb", "Nb", "O", "Nb", "O", "O", "Nb", "O", "Nb", "O", "O", "Nb", "O", "O", "O", "O", "In", "In", "In", "In", "As", "As", "As", "As", "As", "In", "In", "In", "In", "In", "As", "As", "As", "As", "As", "In", "In", "In", "In", "In", "As", "As", "As", "As", "As", "In", "In", "In", "In", "In", "As", "As", "As", "As", "As", "In", "In", "In", "In", "In", "As", "As", "As", "As", "As", "In", "In", "In", "In", "In", "As", "As", "As", "As", "As", "In", "In", "In", "In", "In", "As", "As", "As", "As", "As", "In", "In", "In", "In", "In", "As", "As", "As", "As", "As", "In", "In", "In", "O", "O", "O", "O", "O", "Nb", "O", "O", "O", "O", "Nb", "Nb", "O", "Nb", "Nb", "Nb", "Nb", "Nb", "Nb", "Nb", "Nb", "Nb", "Nb", "O", "O", "Nb", "O", "O", "O", "O", "O", "O", "O", "O", "O", "O", "O", "O", "O", "Nb", "Nb", "Nb", "Nb", "Nb", "Nb", "Nb", "Nb", "Nb", "Nb", "Nb", "Nb", "Nb", "Nb", "Nb", "O", "O", "O", "O", "O", "O", "O", "O", "O", "O", "O", "O", "O", "O", "O", "Nb", "Nb", "Nb", "Nb", "Nb"], "cartesian_positions_angstrom": [[-0.873, 10.726, -15.12], [-1.738, 4.672, -15.099], [1.713, 7.252, -15.06], [-7.789, 5.51, -15.029], [-4.33, 8.147, -15.015], [-3.448, 3.349, -15.015], [-2.496, 9.293, -14.987], [-6.357, 3.9, -14.985], [0.485, 9.052, -14.987], [-2.96, 6.474, -14.971], [0.032, 5.888, -14.969], [-5.782, 9.746, -14.948], [-6.089, 6.853, -14.94], [-0.472, 2.912, -14.959], [3.337, 8.675, -14.929], [-2.397, 9.399, -13.06], [-4.682, 5.065, -13.052], [-6.263, 3.802, -13.038], [3.283, 8.677, -13.019], [-1.235, 7.718, -13.018], [-5.88, 9.816, -13.0], [1.17, 4.225, -12.961], [-3.466, 3.421, -12.988], [0.414, 9.003, -12.969], [-2.226, 1.679, -12.946], [-2.914, 6.402, -12.938], [-0.021, 5.942, -12.936], [-6.119, 6.805, -12.916], [-0.514, 2.934, -12.927], [-2.76, 10.944, -11.495], [3.099, 6.82, -11.274], [-2.908, 6.252, -10.604], [-5.815, 6.521, -10.611], [2.169, 8.993, -10.131], [-2.024, 8.651, -10.032], [-2.18, 3.878, -9.97], [1.998, 4.556, -9.982], [-6.446, 4.187, -9.675], [0.127, 8.575, -8.494], [-4.296, 8.714, -8.442], [4.196, 8.754, -8.408], [-0.143, 4.344, -8.394], [-4.187, 4.16, -8.252], [0.002, 10.639, -6.814], [-4.314, 6.486, -6.918], [-4.335, 10.863, -6.9], [0.001, 2.212, -6.838], [0.008, 6.488, -6.883], [2.16, 6.478, -5.344], [-2.16, 2.16, -5.344], [-2.16, 6.478, -5.344], [-2.16, 10.797, -5.344], [-6.478, 6.478, -5.344], [2.16, 8.638, -3.818], [-2.16, 4.319, -3.818], [-2.16, 8.638, -3.818], [-6.478, 4.319, -3.818], [2.16, 4.319, -3.818], [-4.319, 8.638, -2.29], [0.0, 0.0, -2.29], [0.0, 4.319, -2.29], [0.0, 8.638, -2.29], [-4.319, 4.319, -2.29], [-4.319, 10.797, -0.764], [0.0, 2.16, -0.764], [0.0, 6.478, -0.764], [-4.319, 2.16, -0.764], [-4.319, 6.478, -0.764], [-2.16, 6.478, 0.764], [-2.16, 10.797, 0.764], [-6.478, 6.478, 0.764], [2.16, 6.478, 0.764], [-2.16, 2.16, 0.764], [-2.16, 8.638, 2.29], [-6.478, 4.319, 2.29], [2.16, 4.319, 2.29], [2.16, 8.638, 2.29], [-2.16, 4.319, 2.29], [0.0, 4.319, 3.818], [0.0, 8.638, 3.818], [-4.319, 4.319, 3.818], [-4.319, 8.638, 3.818], [4.319, 8.638, 3.818], [0.0, 6.478, 5.344], [-4.319, 2.16, 5.344], [-4.319, 6.478, 5.344], [-4.319, 10.797, 5.344], [0.0, 2.16, 5.344], [-6.473, 6.503, 6.857], [2.161, 6.478, 6.864], [-2.167, 2.143, 6.858], [-2.161, 6.514, 6.865], [-2.161, 10.788, 6.881], [-2.121, 4.327, 8.342], [-6.55, 4.345, 8.376], [2.131, 8.623, 8.402], [2.146, 4.332, 8.414], [-2.104, 8.637, 8.47], [-4.326, 4.223, 9.748], [-4.319, 8.743, 9.901], [-0.017, 4.289, 9.933], [-0.063, 0.152, 9.941], [0.062, 8.493, 10.043], [-4.394, 6.431, 11.288], [-3.908, 2.158, 11.414], [-4.555, 10.958, 11.489], [-0.283, 2.261, 11.592], [0.146, 6.274, 11.636], [-2.068, 10.845, 11.771], [-2.279, 6.072, 12.745], [-6.552, 6.582, 12.742], [-2.306, 10.617, 14.168], [-2.857, 4.482, 14.191], [-6.527, 4.937, 14.204], [-6.078, 8.145, 14.21], [-0.167, 4.148, 14.275], [-1.767, 2.699, 14.263], [-2.441, 7.645, 14.251], [-0.66, 0.929, 14.298], [3.125, 6.728, 14.302], [0.831, 10.171, 14.295], [1.418, 5.585, 14.297], [-3.79, 12.203, 14.312], [0.315, 7.344, 14.365], [-0.891, 9.005, 14.373], [-3.07, 4.453, 16.169], [-6.354, 4.896, 16.173], [-5.89, 8.135, 16.187], [-2.625, 7.706, 16.215], [-2.316, 10.61, 16.234], [-0.159, 4.139, 16.274], [-0.608, 1.104, 16.314], [0.796, 10.281, 16.302], [3.185, 6.64, 16.314], [-4.91, 3.312, 16.268], [-4.068, 9.283, 16.285], [0.284, 7.136, 16.358], [1.136, 2.392, 16.33], [-1.473, 5.874, 16.357], [1.991, 8.456, 16.475], [0.674, 10.203, 18.426], [-6.206, 4.999, 18.358], [-0.17, 4.133, 18.435], [-2.771, 7.602, 18.378], [3.306, 6.706, 18.445], [-2.326, 10.614, 18.391], [-0.595, 1.131, 18.446], [-3.191, 4.592, 18.357], [-5.782, 7.995, 18.372], [0.264, 7.139, 18.472], [-1.061, 8.879, 18.458], [-3.59, 12.357, 18.458], [-1.912, 2.889, 18.358], [-4.484, 6.293, 18.424], [1.58, 5.375, 18.364], [0.616, 10.114, 20.502], [-6.196, 5.015, 20.478], [-0.171, 4.139, 20.518], [-2.796, 7.557, 20.481], [3.388, 6.808, 20.526], [-2.338, 10.637, 20.507], [-0.522, 1.018, 20.52], [-3.23, 4.646, 20.467], [-5.725, 7.932, 20.478], [0.216, 7.233, 20.526], [-4.91, 3.271, 20.491], [1.128, 2.409, 20.503], [-1.462, 5.865, 20.512], [-4.06, 9.315, 20.5], [1.995, 8.456, 20.511], [0.703, 10.185, 22.58], [-6.216, 4.996, 22.573], [-0.154, 4.135, 22.602], [-2.77, 7.594, 22.592], [3.302, 6.723, 22.612], [-2.318, 10.625, 22.583], [-0.578, 1.11, 22.606], [-3.171, 4.573, 22.555], [-5.773, 8.025, 22.59], [0.26, 7.158, 22.608], [-1.037, 8.898, 22.553], [-3.626, 12.347, 22.545], [-1.862, 2.824, 22.639], [-4.503, 6.288, 22.533], [1.584, 5.428, 22.661]]}, "structure_relaxed_in_r2scan": {"lattice_angstrom": [[4.319, 8.638, 0.0], [-8.638, 4.319, 0.0], [0.272, 1.18, 39.713]], "species": ["O", "O", "O", "O", "O", "Nb", "Nb", "Nb", "Nb", "Nb", "Nb", "Nb", "Nb", "Nb", "Nb", "O", "Nb", "O", "O", "Nb", "O", "Nb", "O", "O", "Nb", "O", "O", "O", "O", "In", "In", "In", "In", "As", "As", "As", "As", "As", "In", "In", "In", "In", "In", "As", "As", "As", "As", "As", "In", "In", "In", "In", "In", "As", "As", "As", "As", "As", "In", "In", "In", "In", "In", "As", "As", "As", "As", "As", "In", "In", "In", "In", "In", "As", "As", "As", "As", "As", "In", "In", "In", "In", "In", "As", "As", "As", "As", "As", "In", "In", "In", "In", "In", "As", "As", "As", "As", "As", "In", "In", "In", "In", "In", "As", "As", "As", "As", "As", "In", "In", "In", "O", "O", "O", "O", "O", "Nb", "O", "O", "O", "O", "Nb", "Nb", "O", "Nb", "Nb", "Nb", "Nb", "Nb", "Nb", "Nb", "Nb", "Nb", "Nb", "O", "O", "Nb", "O", "O", "O", "O", "O", "O", "O", "O", "O", "O", "O", "O", "O", "Nb", "Nb", "Nb", "Nb", "Nb", "Nb", "Nb", "Nb", "Nb", "Nb", "Nb", "Nb", "Nb", "Nb", "Nb", "O", "O", "O", "O", "O", "O", "O", "O", "O", "O", "O", "O", "O", "O", "O", "Nb", "Nb", "Nb", "Nb", "Nb"], "cartesian_positions_angstrom": [[-0.852, 10.747, -15.138], [-1.732, 4.694, -15.124], [1.711, 7.272, -15.105], [-7.782, 5.548, -15.061], [-4.322, 8.162, -15.058], [-3.46, 3.398, -15.046], [-2.519, 9.363, -15.026], [-6.406, 3.89, -15.006], [0.44, 9.029, -15.023], [-3.0, 6.466, -15.005], [0.003, 5.955, -14.999], [-5.73, 9.796, -14.992], [-6.062, 6.845, -14.965], [-0.46, 2.941, -14.987], [3.393, 8.632, -14.978], [-2.411, 9.414, -13.102], [-4.675, 5.101, -13.078], [-6.252, 3.817, -13.065], [3.26, 8.708, -13.089], [-1.213, 7.76, -13.064], [-5.882, 9.846, -13.056], [1.164, 4.258, -13.012], [-3.467, 3.433, -13.02], [0.422, 9.032, -13.017], [-2.209, 1.74, -12.98], [-2.937, 6.431, -12.999], [-0.024, 5.976, -12.977], [-6.094, 6.826, -12.973], [-0.495, 2.958, -12.958], [-2.783, 10.958, -11.501], [3.096, 6.827, -11.299], [-2.903, 6.255, -10.643], [-5.805, 6.487, -10.628], [2.142, 8.995, -10.156], [-2.047, 8.675, -10.048], [-2.159, 3.886, -9.983], [2.02, 4.544, -10.019], [-6.46, 4.18, -9.66], [0.122, 8.58, -8.507], [-4.295, 8.721, -8.429], [4.17, 8.77, -8.427], [-0.119, 4.35, -8.407], [-4.182, 4.156, -8.275], [0.002, 10.649, -6.815], [-4.312, 6.482, -6.911], [-4.34, 10.876, -6.895], [0.004, 2.218, -6.837], [0.006, 6.494, -6.878], [2.16, 6.478, -5.344], [-2.16, 2.16, -5.344], [-2.16, 6.478, -5.344], [-2.16, 10.797, -5.344], [-6.478, 6.478, -5.344], [2.16, 8.638, -3.818], [-2.16, 4.319, -3.818], [-2.16, 8.638, -3.818], [-6.478, 4.319, -3.818], [2.16, 4.319, -3.818], [-4.319, 8.638, -2.29], [0.0, 0.0, -2.29], [0.0, 4.319, -2.29], [0.0, 8.638, -2.29], [-4.319, 4.319, -2.29], [-4.319, 10.797, -0.764], [0.0, 2.16, -0.764], [0.0, 6.478, -0.764], [-4.319, 2.16, -0.764], [-4.319, 6.478, -0.764], [-2.16, 6.478, 0.764], [-2.16, 10.797, 0.764], [-6.478, 6.478, 0.764], [2.16, 6.478, 0.764], [-2.16, 2.16, 0.764], [-2.16, 8.638, 2.29], [-6.478, 4.319, 2.29], [2.16, 4.319, 2.29], [2.16, 8.638, 2.29], [-2.16, 4.319, 2.29], [0.0, 4.319, 3.818], [0.0, 8.638, 3.818], [-4.319, 4.319, 3.818], [-4.319, 8.638, 3.818], [4.319, 8.638, 3.818], [0.0, 6.478, 5.344], [-4.319, 2.16, 5.344], [-4.319, 6.478, 5.344], [-4.319, 10.797, 5.344], [0.0, 2.16, 5.344], [-6.471, 6.502, 6.862], [2.165, 6.476, 6.87], [-2.168, 2.14, 6.865], [-2.161, 6.498, 6.866], [-2.162, 10.781, 6.882], [-2.116, 4.32, 8.347], [-6.55, 4.339, 8.367], [2.143, 8.622, 8.405], [2.147, 4.33, 8.414], [-2.101, 8.624, 8.456], [-4.327, 4.207, 9.756], [-4.31, 8.731, 9.907], [-0.012, 4.282, 9.961], [-0.046, 0.143, 9.961], [0.061, 8.493, 10.049], [-4.388, 6.421, 11.292], [-3.906, 2.144, 11.44], [-4.548, 10.951, 11.516], [-0.262, 2.256, 11.624], [0.136, 6.271, 11.664], [-2.06, 10.863, 11.826], [-2.282, 6.067, 12.77], [-6.53, 6.583, 12.768], [-2.289, 10.624, 14.202], [-2.86, 4.491, 14.207], [-6.523, 4.946, 14.213], [-6.052, 8.144, 14.23], [-0.156, 4.16, 14.282], [-1.763, 2.726, 14.286], [-2.416, 7.65, 14.248], [-0.632, 0.987, 14.319], [3.156, 6.732, 14.327], [0.836, 10.168, 14.326], [1.436, 5.57, 14.313], [-3.792, 12.236, 14.311], [0.321, 7.306, 14.365], [-0.869, 8.982, 14.365], [-3.102, 4.511, 16.186], [-6.295, 4.94, 16.192], [-5.84, 8.088, 16.198], [-2.652, 7.689, 16.231], [-2.309, 10.633, 16.222], [-0.159, 4.14, 16.279], [-0.581, 1.086, 16.322], [0.743, 10.252, 16.312], [3.267, 6.686, 16.321], [-4.904, 3.318, 16.277], [-4.043, 9.297, 16.289], [0.27, 7.188, 16.349], [1.136, 2.404, 16.334], [-1.45, 5.884, 16.348], [2.006, 8.464, 16.461], [0.694, 10.196, 18.43], [-6.198, 5.015, 18.372], [-0.154, 4.142, 18.417], [-2.759, 7.586, 18.383], [3.317, 6.723, 18.436], [-2.313, 10.629, 18.379], [-0.587, 1.138, 18.436], [-3.178, 4.601, 18.366], [-5.779, 8.012, 18.384], [0.277, 7.157, 18.454], [-1.066, 8.883, 18.411], [-3.571, 12.368, 18.403], [-1.903, 2.895, 18.404], [-4.487, 6.3, 18.37], [1.595, 5.4, 18.411], [0.703, 10.195, 20.493], [-6.2, 5.014, 20.468], [-0.157, 4.144, 20.493], [-2.759, 7.595, 20.467], [3.301, 6.737, 20.504], [-2.314, 10.621, 20.481], [-0.579, 1.109, 20.5], [-3.179, 4.581, 20.456], [-5.768, 8.022, 20.478], [0.274, 7.171, 20.505], [-4.911, 3.287, 20.475], [1.141, 2.417, 20.485], [-1.456, 5.871, 20.483], [-4.044, 9.325, 20.484], [2.004, 8.463, 20.488], [0.712, 10.185, 22.559], [-6.208, 4.994, 22.545], [-0.148, 4.142, 22.574], [-2.761, 7.596, 22.556], [3.303, 6.741, 22.574], [-2.318, 10.638, 22.542], [-0.59, 1.116, 22.565], [-3.177, 4.577, 22.532], [-5.778, 8.028, 22.574], [0.26, 7.17, 22.572], [-1.044, 8.909, 22.552], [-3.627, 12.363, 22.571], [-1.869, 2.833, 22.572], [-4.509, 6.291, 22.569], [1.599, 5.45, 22.574]]}}], "notes_on_the_results": {"notes": ["at electron barriers under 0.11 eV the Fermi level is inside r²SCAN's own conduction band, whose electrons may hold the barrier up", "the search could add or remove atoms at the chemical potentials given, as if from a reservoir, and the interface energy includes what that gained; had the two crystals been their only source, with pure elements left over, the same cells would give 1.59 J/m², or less if those elements reacted in turn"]}, "run_times": ["structure search with the learned potential PET-MAD, 3 runs (74 to 185 atoms): 406 to 674 s each on 16 vCPUs (AMD EPYC, Intel Xeon).", "r²SCAN relaxation in our DFT code, 2 runs (74 to 185 atoms): 116 to 796 s each on 16 vCPUs (Intel Xeon).", "r²SCAN single point in our DFT code (74 atoms): 189 s on 16 vCPUs (Intel Xeon).", "r²SCAN single point in our DFT code (185 atoms): 241 s on 60 vCPUs (AMD EPYC)."]}